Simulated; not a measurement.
{"formula": "Sr4SnSe5", "space_group": "I4", "property": "dielectric response", "method": {"name": "r²SCAN perturbation theory for the field, and r²SCAN+rVV10 finite displacements for the vibrations, at 0 K", "program": "dft", "known_error": "In our tests against measurements, in r²SCAN, electronic permittivities of main-group and closed-shell compounds were typically 4% too high (65 crystals), and static ones under 20 were 4% off (85, mostly measured at room temperature)."}, "notes": ["The indices and the reflectance, at normal incidence, hold well below the gap and above the vibrations, and the polarisability is by Clausius and Mossotti's relation. A single permittivity is a mean over directions, and the single index and the reflectance follow from the mean electronic permittivity. The principal indices are listed lowest first, and the birefringence is their spread.", "Tensors have x along a and y in the plane of a and b, and a Born tensor is that of the atom at its site's listed position, with a row for each direction of the field. An element's sites are numbered in the structure's order.", "The listed frequencies are harmonic, at Γ and transverse, with each degenerate set given once. Stability away from Γ wasn't calculated.", "The static permittivity is for a cell that keeps its shape, so it leaves out any part from a piezoelectric strain.", "The values leave out spin–orbit coupling.", "The remaining notes are on the crystal's structure and ground state.", "The gap in r²SCAN+rVV10 is typically 20 to 30% too narrow, by our tests."], "values": {"static_permittivity": 18.6, "electronic_permittivity": 6.06, "ionic_permittivity": 12.6, "refractive_index": 2.46, "principal_refractive_indices": [2.421, 2.421, 2.543], "birefringence": 0.122, "reflectance_below_the_gap": 0.178, "electronic_polarisability_Å3_per_formula_unit": 45.0, "static_permittivity_tensor": [[21.0, 0, 0], [0, 21.0, 0], [0, 0, 13.9]], "electronic_permittivity_tensor": [[5.86, 0, 0], [0, 5.86, 0], [0, 0, 6.47]], "born_charges_e": [{"site": "Sr", "mean": 2.36, "tensor": [[2.56, 0.06, -0.02], [0.05, 2.17, -0.04], [-0.07, -0.25, 2.34]]}, {"site": "Sn", "mean": 3.55, "tensor": [[3.72, -0.03, 0], [0.03, 3.72, 0], [0, 0, 3.22]]}, {"site": "Se1", "mean": -2.67, "tensor": [[-2.04, 0.09, 0], [-0.09, -2.04, 0], [0, 0, -3.94]]}, {"site": "Se2", "mean": -2.58, "tensor": [[-2.43, -0.31, -0.01], [-0.28, -3.14, -0.02], [-0.08, -0.18, -2.16]]}], "infrared_active_frequencies_cm-1": [61, 63, 80, 98, 103, 107, 116, 128, 137, 145, 145, 149, 152, 153], "permittivity_that_each_adds": [6.06, 0.29, 0.18, 0.12, 0.93, 0.22, 0.83, 0.33, 0.03, 0.69, 1.49, 0.92, 0.02, 0.49], "other_optical_frequencies_cm-1": [79, 99, 111, 139, 151, 152], "highest_polar_longitudinal_frequency_cm-1": 201}, "structure": {"cell": {"a": 9.817, "c": 6.231}, "sites": [["Sr", "8c", 0.1011, 0.2995, 0], ["Sn", "2a", 0, 0, 0.4824], ["Se", "2a", 0, 0, 0.0397], ["Se", "8c", 0.0993, 0.2984, 0.4988]], "relaxed_in": "r²SCAN+rVV10", "starting_structure": "a calculated one from the Alexandria database"}, "ground_state": {"method": "r²SCAN+rVV10", "program": "dft", "energy_above_hull_meV_per_atom": 20, "magnetic_order": "none"}, "notes_on_the_results": {"notes": ["Of the 12.6 that the ions add to the mean permittivity, 6.06 comes from the vibration at 61 cm⁻¹ (kinetic energy 68% Sn, 20% Se and 12% Sr) and 1.49 from that at 145 cm⁻¹ (55% Se and 44% Sr). The polar vibrations' mean frequency, weighted by what each adds and taken over inverse squares, is 77 cm⁻¹.", "The lowest optical vibration's kinetic energy is 68% Sn, 20% Se and 12% Sr, and the highest one's 60% Se and 39% Sr."]}, "run_times": {"this_property": ["r²SCAN+rVV10 finite-difference Γ-point phonons with their ground state (10 atoms, 45 k-points): 51 s on 16 vCPUs (AMD EPYC).", "r²SCAN DFPT permittivity and Born charges with their ground state (10 atoms, 45 k-points, 6×6×6 k-mesh for the density and further k-points of its own for the field's response): 90 s on 16 vCPUs (AMD EPYC).", "Together these used 38 vCPU-minutes."]}}